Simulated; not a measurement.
{"formula": "Hf2O(AsO4)2", "space_group": "C2/m", "property": "electronic permittivity and Born charges", "method": {"name": "HSE06 perturbation theory, with the ions held, on the structure from r²SCAN", "program": "dft", "known_error": "In our tests of HSE06 on 19 crystals without moments, the electronic permittivity was typically 2% from the measured one, and at worst 35% too low."}, "notes": ["The indices and the reflectance, at normal incidence, hold well below the gap and above the vibrations, and the polarisability is by Clausius and Mossotti's relation. A single permittivity is a mean over directions, and the single index and the reflectance follow from the mean electronic permittivity. The principal indices are listed lowest first, and the birefringence is their spread.", "Tensors have x along a and y in the plane of a and b, and a Born tensor is that of the atom at its site's listed position, with a row for each direction of the field. An element's sites are numbered in the structure's order.", "The structure's stability wasn't tested in HSE06.", "The values leave out spin–orbit coupling.", "The remaining notes are on the crystal's structure and ground state.", "The gap in r²SCAN is typically 20 to 30% too narrow, by our tests."], "values": {"electronic_permittivity": 3.16, "refractive_index": 1.78, "principal_refractive_indices": [1.759, 1.773, 1.805], "birefringence": 0.046, "reflectance_below_the_gap": 0.079, "electronic_polarisability_Å3_per_formula_unit": 18.2, "electronic_permittivity_tensor": [[3.14, 0, 0.01], [0, 3.26, 0], [0.01, 0, 3.09]], "born_charges_e": [{"site": "Hf1", "mean": 5.3, "tensor": [[5.33, 0, -0.1], [0, 5.64, 0], [-0.52, 0, 4.94]]}, {"site": "Hf2", "mean": 5.25, "tensor": [[4.68, 0, -0.47], [0, 5.5, 0], [0.01, 0, 5.58]]}, {"site": "As1", "mean": 4.01, "tensor": [[4.1, 0, 0.12], [0, 4.37, 0], [0.14, 0, 3.56]]}, {"site": "As2", "mean": 4.0, "tensor": [[3.73, 0, 0.14], [0, 4.58, 0], [0.12, 0, 3.68]]}, {"site": "O1", "mean": -2.53, "tensor": [[-3.41, 0, 0.55], [0, -1.07, 0], [0.73, 0, -3.11]]}, {"site": "O2", "mean": -2.01, "tensor": [[-2.28, 0, 0.48], [0, -1.1, 0], [0.02, 0, -2.66]]}, {"site": "O3", "mean": -2.16, "tensor": [[-2.99, 0, 0.54], [0, -1.16, 0], [0.73, 0, -2.31]]}, {"site": "O4", "mean": -1.88, "tensor": [[-3.01, 0, -0.76], [0, -1.19, 0], [-0.51, 0, -1.45]]}, {"site": "O5", "mean": -1.94, "tensor": [[-1.24, 0, 0.14], [0, -1.23, 0], [-0.16, 0, -3.35]]}, {"site": "O6", "mean": -2.05, "tensor": [[-1.19, -0.32, -0.18], [-0.29, -3.68, -0.43], [-0.15, -0.71, -1.27]]}, {"site": "O7", "mean": -1.97, "tensor": [[-1.27, -0.93, -0.14], [-0.57, -3.48, -0.33], [-0.13, -0.44, -1.17]]}]}, "structure": {"cell": {"a": 13.953, "b": 6.828, "c": 10.357, "beta": 132.37}, "sites": [["Hf", "4i", 0.0448, 0, 0.3603], ["Hf", "4i", 0.1496, 0, 0.0937], ["As", "4i", 0.2513, 0, 0.8386], ["As", "4i", 0.3736, 0, 0.5437], ["O", "4i", 0.0421, 0, 0.1569], ["O", "4i", 0.1113, 0, 0.6242], ["O", "4i", 0.168, 0, 0.9058], ["O", "4i", 0.2446, 0, 0.5271], ["O", "4i", 0.3222, 0, 0.3429], ["O", "8j", 0.0363, 0.2998, 0.3498], ["O", "8j", 0.1588, 0.3012, 0.0952]], "relaxed_in": "r²SCAN", "starting_structure": "a guess, made by putting other elements into another crystal's structure, and relaxing or resizing it with learned potentials"}, "ground_state": {"method": "r²SCAN", "program": "dft", "energy_above_hull_meV_per_atom": 0, "magnetic_order": "none"}, "run_times": {"this_property": ["HSE06 single point (26 atoms, 12 k-points): 29 s on 16 vCPUs (Intel Xeon).", "HSE06 DFPT permittivity and Born charges with their ground state (26 atoms, 12 k-points): 8.9 min on 16 vCPUs (AMD EPYC).", "Together these used 2.5 vCPU-hours."]}}